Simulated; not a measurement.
{"formula": "Cu2In", "space_group": "P6_3/mmc", "property": "Seebeck coefficient against doping and temperature", "of": {"carriers": "electrons"}, "method": {"name": "Boltzmann equation at a constant relaxation time, on HSE06's bands with spin–orbit coupling, as our own script fitted them to its levels and r²SCAN's", "program": "The DFT code and BoltzTraP2 26.3.1", "known_error": "In our tests on five undoped semimetals at 300 K, it had the wrong sign in two, and missed the measured coefficients by 8 to 79 μV/K, while it gave another, Fe₂VAl, a false gap of about 1 eV. In later tests with the DFT code on ScAs and WSi₂, whose bands overlap by over 1 eV, it had the right signs, and missed their small coefficients by up to 7 μV/K. Our only test on a doped crystal whose bands overlap by over 0.1 eV in r²SCAN was Cu₃SbSe₄, which is really a semiconductor, and there it missed measured coefficients by up to 370 μV/K."}, "notes": ["Each mass is that of one parabolic band with as many electrons and the same conductivity or Seebeck coefficient. Those are of the electrons alone, and count the undoped crystal's own among them. The Seebeck mass is null where no such band was found.", "The values without an axis are for grains of all orientations side by side.", "While one sign of carrier conducts, the coefficient depends on how the relaxation time changes with energy, and not on its length. The second set of values has scattering in proportion to the density of states, which in doped crystals missed measurements by more, nearly always falling short, and sometimes had the wrong sign. Among undoped semimetals it had the measured sign in CoSi, NbP, NbAs, TaAs and ScAs, but on r²SCAN's bands not in Fe₂VAl.", "Doping only moves the Fermi level in the static crystal's bands, which is crude at 10²¹ per cm³. Phonon drag and polarons are left out, and whether the crystal can be so doped or so heated isn't calculated.", "The remaining notes are on the crystal's structure and ground state.", "A real form can lie above another if it is made at high pressure or temperature. DFT can also misrank two forms, as r²SCAN puts rutile above anatase, and hcp Co above bcc."], "caution": "Some of these results are doubtful; see the notes after them.", "values": {"seebeck_coefficient_microvolt_per_K": null}, "structure": {"cell": {"a": 4.405, "c": 5.31}, "sites": [["Cu", "2a", 0, 0, 0], ["Cu", "2c", "1/3", "2/3", 0.25], ["In", "2d", "1/3", "2/3", 0.75]], "relaxed_in": "r²SCAN", "starting_structure": "a calculated one from the Materials Project"}, "ground_state": {"method": "r²SCAN", "program": "dft", "energy_above_hull_meV_per_atom": 104, "magnetic_order": "none"}, "notes_on_the_results": {"notes": ["The fit to HSE06's levels misses by more than our check allows. The interpolation misses further points by about 18 meV, which is more than our check allows. So the figures are only a guide, and aren't counted as this crystal's values.", "The bands are r²SCAN's, corrected by a fit to HSE06's own levels at 43 k-points. Near the edges the fit misses a point that is left out of it by about 95 meV, on average.", "The bands have an overlap of 6.19 eV, against an overlap of 4.98 eV in r²SCAN with spin–orbit coupling. A narrow gap or an overlap can change much with the method, and these results with it. HSE06 was made self-consistent on a thin k-mesh, which can widen a narrow gap by about 0.05 eV.", "Within 0.3 eV of their bottom, the conduction bands have minima at H (2 valleys). Valleys with a barrier of under 15 meV between them count as one.", "BoltzTraP2 interpolated the bands from 786 k-points that symmetry leaves distinct, and misses further points in and around the overlap by about 18 meV.", "If the real crystal has a gap, even HSE06 may leave it too narrow or closed, since the structure was relaxed without one, which can move the bonds that set it.", "The undoped crystal's own electrons and holes change the coefficient by 10 μV/K or more up to 10²¹ per cm³ at 300 K, up to 10²¹ at 600 K and up to 10²¹ at 900 K, and the second set's often at heavier doping and lower temperature too. Those values, of which some even have their sign reversed, hang on the overlap, and on giving electrons and holes the same relaxation time.", "The undoped values hang on the overlap, and the coefficient above all on the assumption that electrons and holes have the same relaxation time. At 300 and 600 K the two sets disagree even in its sign, so the bands alone don't settle it.", "No doping that was calculated gives the coefficient the carriers' own sign, so they have no power factor.", "The remaining notes are on the crystal's structure and ground state.", "Another structure of this formula, one from Alexandria in space group Fd-3m, lies 102 meV per atom below the crystal."]}, "run_times": {"this_property": ["r²SCAN+SOC single point with band energies, 12 runs (6 atoms, 800 k-points): from 8 s (bands at 1 k-point) to 23 s (bands at 123 k-points) on 16 vCPUs, summing to 3.2 min.", "Gaussian-process model of a hybrid's correction to the bands, 4 runs: 2 s each on 4 vCPUs (AMD EPYC), summing to 8 s.", "HSE06+SOC single point with band energies, 3 runs (6 atoms, 4×4×4 k-mesh, light settings): from 74 s (bands at 2 k-points) to 6.1 min (bands at 18 k-points) on 16 vCPUs (AMD EPYC), summing to 11 min.", "BoltzTraP2, band interpolation and Boltzmann transport (6 atoms, 28 bands, 786 irreducible k-points): 77 s on 4 vCPUs (AMD EPYC).", "BoltzTraP2, band interpolation and search for valleys (6 atoms, 28 bands, 786 irreducible k-points): 50 s on 4 vCPUs (AMD EPYC).", "Together these used 3.9 vCPU-hours."]}}